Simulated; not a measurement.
{"formula": "Mg3AuZn2", "space_group": "P4/mmm", "property": "electric field gradients and quadrupole couplings", "method": {"name": "r²SCAN", "program": "dft", "known_error": "These runs use's own PAW data, which differ from the ground state's."}, "notes": ["The gradients are for atoms at rest. Vzz is the tensor's principal value of largest size. A coupling is the size of eQVzz/h, for the isotope's tabulated quadrupole moment Q (Stone, IAEA, INDC(NDS)-0833, 2021). A site's number counts its element's sites in the structure's order.", "Spin–orbit coupling is left out, which can move the gradients at and beside Au. In our tests it moved some heavy elements' by next to nothing, and Bi's in Bi₂Se₃ by over half."], "caution": "Some of these results are doubtful; see the notes after them.", "structure": {"cell": {"a": 3.341, "c": 9.355}, "sites": [["Mg", "1a", 0, 0, 0], ["Mg", "2g", 0, 0, 0.3364], ["Au", "1d", 0.5, 0.5, 0.5], ["Zn", "2h", 0.5, 0.5, 0.167]], "relaxed_in": "r²SCAN", "starting_structure": "a calculated one from the Alexandria database"}, "values": {"sites": {"Mg1": {"Vzz_1e21_V_per_m2": -0.4, "asymmetry": 0.0, "isotope": "25Mg", "quadrupole_coupling_size_MHz": 1.91, "highest_NQR_line_MHz": 0.574}, "Mg2": {"Vzz_1e21_V_per_m2": -0.05, "asymmetry": 0.0, "isotope": "25Mg", "quadrupole_coupling_size_MHz": 0.258, "highest_NQR_line_MHz": 0.077}, "Au": {"Vzz_1e21_V_per_m2": -4.65, "asymmetry": 0.0, "Vzz_axis": "along c (towards a neighbouring Zn)", "isotope": "197Au", "quadrupole_coupling_size_MHz": 61.5, "highest_NQR_line_MHz": 30.8}, "Zn": {"Vzz_1e21_V_per_m2": -0.49, "asymmetry": 0.0, "isotope": "67Zn", "quadrupole_coupling_size_MHz": 1.46, "highest_NQR_line_MHz": 0.437}}}, "ground_state": {"method": "r²SCAN", "program": "dft", "energy_above_hull_meV_per_atom": 81, "magnetic_order": "none"}, "notes_on_the_results": {"notes": ["By Löwdin's projections in the DFT code, Au's d orbitals hold 9.83 electrons, and dxy + dx²−y² − (dxz + dyz)/2 − dz² is +0.01, with z along the axis of Vzz. These counts move charge from anions to cations, so they compare only between sites with like neighbours, and to about 0.03 electron. A positive imbalance makes Vzz more positive, but uneven p orbitals, which aren't counted, often outweigh it.", "The gradient at Au is less sure than the known error says. Those of linear gold(I) were 11 to 38% too small, and those of square-planar gold(III) up to 1.9 mm/s off, most of all where the measured one is near zero.", "At Mg1, Mg2 and Zn, a coarser mesh of k-points may change the gradient by up to a quarter, or by 0.04 × 10²¹ V/m² where it is small."]}, "run_times": {"this_property": ["r²SCAN single point with electric field gradients (6 atoms, 3,888 k-points): 67 s on 4 vCPUs (Intel Xeon).", "r²SCAN single point with electric field gradients on a coarser k-mesh as a check (6 atoms, 1,800 k-points): 18 s on 4 vCPUs (Intel Xeon).", "r²SCAN single point (6 atoms, 864 k-points): 13 s on 4 vCPUs (AMD EPYC).", "Together these used 6.5 vCPU-minutes."]}}